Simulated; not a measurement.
{"material": "amorphous Zr₅₀Nb₂₉Ta₂₁", "nominal_atomic_percent": {"Nb": 29.0, "Ta": 21.0, "Zr": 50.0}, "how_its_cells_were_made": "The learned potential PET-MAD-S 1.6 cooled 6 melts of about 100 atoms (starting temperature 2100 to 2500 K) at 16 to 60 K/ps, with its pressure corrected to DFT's, to 45% of their starting temperature, and then to 300 K in a few ps. VASP, in r²SCAN at one k-point, without spin, then relaxed each glass's atoms and volume at 0 K. So fast a quench leaves more disorder than a real glass has, and the composition may really crystallise or unmix.", "cell": "Number 5 of 5. One cell's values scatter about the glass's.", "atoms_in_the_cell": {"Nb": 29, "Ta": 21, "Zr": 50}, "structure": {"method": "A learned potential's quench, relaxed in r²SCAN by VASP.", "cubic_cell_side_angstrom": 12.773, "positions_angstrom": {"Nb": [[6.14, 7.3, 10.6], [5.49, 8.18, 2.14], [1.97, 0.1, 1.87], [0.97, 4.89, 9.1], [1.02, 11.67, 4.02], [1.34, 9.09, 11.37], [6.76, 9.08, 8.91], [1.44, 10.17, 1.31], [7.86, 5.87, 8.41], [10.78, 6.23, 0.1], [5.9, 4.58, 10.33], [4.89, 12.07, 9.72], [1.95, 5.12, 3.77], [10.55, 7.11, 2.62], [12.42, 9.33, 3.09], [6.37, 12.59, 4.75], [0.09, 6.83, 4.35], [11.61, 9.93, 10.09], [5.29, 3.01, 0.33], [5.76, 9.56, 4.5], [3.23, 3.7, 11.39], [2.92, 11.31, 7.33], [7.83, 2.6, 12.22], [3.55, 5.91, 1.64], [7.15, 8.0, 6.41], [1.53, 8.4, 8.65], [8.51, 12.64, 0.8], [3.21, 11.04, 11.98], [10.09, 2.15, 1.57]], "Ta": [[4.81, 6.76, 4.73], [1.75, 3.27, 6.96], [2.78, 1.28, 9.01], [4.2, 10.97, 1.71], [7.0, 5.21, 5.6], [9.57, 10.01, 2.75], [3.68, 3.89, 8.66], [9.11, 0.3, 3.71], [6.84, 2.42, 5.04], [7.29, 1.83, 2.22], [11.44, 12.69, 9.18], [4.04, 8.88, 6.53], [12.39, 7.0, 7.38], [8.41, 5.34, 11.26], [9.01, 3.57, 6.82], [6.29, 3.5, 7.71], [7.5, 0.01, 10.66], [5.78, 10.99, 7.06], [5.51, 1.91, 10.13], [5.71, 0.22, 0.04], [11.21, 11.49, 4.74]], "Zr": [[2.21, 1.77, 4.5], [0.83, 4.82, 12.22], [10.16, 0.7, 6.48], [7.38, 0.67, 7.58], [8.92, 11.04, 8.77], [1.52, 11.44, 9.52], [11.44, 12.07, 1.83], [4.02, 9.33, 9.57], [0.51, 2.07, 10.44], [2.79, 8.39, 3.44], [11.41, 9.14, 0.32], [12.03, 1.53, 4.01], [0.83, 7.11, 1.27], [2.6, 3.27, 1.68], [4.62, 1.27, 2.86], [3.76, 8.35, 0.1], [11.83, 10.56, 7.45], [11.59, 2.69, 8.14], [9.9, 5.99, 5.63], [10.63, 8.6, 5.19], [0.13, 11.89, 12.03], [8.23, 8.08, 0.7], [0.09, 1.96, 0.71], [7.8, 7.46, 3.67], [9.76, 8.2, 8.02], [5.84, 4.48, 2.93], [3.67, 11.41, 4.61], [4.48, 1.15, 6.8], [3.06, 6.42, 10.59], [9.41, 10.73, 11.92], [11.95, 4.48, 2.38], [12.35, 4.27, 5.65], [3.0, 1.0, 12.05], [6.25, 10.18, 11.87], [2.24, 6.35, 6.46], [12.31, 7.11, 10.57], [1.07, 9.32, 5.86], [8.66, 2.77, 9.52], [6.91, 11.09, 2.3], [9.37, 3.47, 4.01], [5.83, 5.89, 0.15], [4.99, 6.4, 7.87], [10.31, 0.84, 11.59], [10.58, 5.25, 8.97], [10.85, 3.72, 11.68], [9.15, 8.02, 10.74], [4.19, 4.0, 5.44], [0.58, 0.4, 6.79], [8.61, 4.9, 1.48], [8.45, 10.69, 5.62]]}}, "density": {"method": "The volume that VASP's r²SCAN gave after the learned potential's quench.", "known_error": "Against 31 measured amorphous metals it was 3% high on average, and its root-mean-square error in a change was 9%.", "g_per_cm3": 8.81}, "resistivity": {"method": "Calculated by the Kubo–Greenwood formula, in r²SCAN without spin, by our plane-wave PAW DFT code, at 500 eV on a shifted 3×3×3 mesh. The formula's delta function is broadened to a half-width of 0.1 eV at 1/e of its height. The conductivity is averaged over the axes. The structure is VASP's relaxed one, with no thermal motion, so the temperature enters only by the Fermi function. Spin–orbit coupling, localisation beyond the cell, and a real sample's impurities, voids and surfaces are left out.", "known_error": "It narrowly missed our bar on 93 measured amorphous metals with under 40% of Mn, Fe and Co. It was about 10% low on average, and the root-mean-square error of the logarithm was 26% (32% among films), against 53% for one constant. By a split made afterwards, the 71 that are based on transition metals give 21% against 28%, with 83% of clearly different pairs in the right order, where our bar is 85%. All ten that measure over 300 µΩ cm came out at 0.4 to 0.7 of that. Only one of the 93 held nitrogen, and none was a boride or phosphide of an early transition metal.", "at_300_k_microohm_cm": 138.0, "at_other_broadenings_microohm_cm": {"0.05 eV": 147.0, "0.2 eV": 130.0, "0.4 eV": 124.0}, "notes_on_the_results": {"cautions": ["Among the checked alloys that were calculated at 100 to 200 µΩ cm, one constant did as well as this method (22%), so a small difference from another such alloy may not be real."]}}, "density_of_states": {"method": "Our sums over the same levels, in r²SCAN without spin, by our plane-wave PAW DFT code, each broadened by exp(−x²/s²) with s = 0.15 eV, and counting both spins.", "known_error": "It wasn't checked against measurements. A measured Sommerfeld coefficient is larger than the bare one, by the electrons' coupling to vibrations and spins.", "at_the_fermi_level_per_ev_and_atom": 1.0}, "run_times": ["r²SCAN ground state and Kubo–Greenwood sums in our DFT code (100 atoms): 413 s on 16 vCPUs (AMD EPYC)."]}